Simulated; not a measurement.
{"formula": "CaCoRhAs2", "space_group": "I-4m2", "property": "Bader charges", "method": {"name": "r²SCAN, with Bader's analysis of the density", "program": "our DFT code", "known_error": "In our tests on over 100 crystals, our DFT code's and VASP's mean charges of an element differed by 0.01 e in the median, and by about 0.3 e at most, in perchlorates, where our DFT code's match a calculation with all the electrons."}, "notes": ["A Bader charge is not an oxidation state: in a salt it's usually smaller, and in an alloy it also counts how the atoms share the space.", "Our own script averages the atoms' charges, and gives any maximum of the density on a bond between two like atoms of a non-metal or metalloid to those atoms.", "Electrons between the atoms, as in an electride, count as an atom's unless the density has a maximum there.", "The remaining notes are on the crystal's structure and ground state.", "r²SCAN puts the magnetic metals Cr, Fe and Co too low in energy beside many of their compounds, so one that has been made can seem unstable, most of all where that element is among its competing phases.", "r²SCAN can give a metal moments that are too large, or that the real one lacks, and can choose the wrong order."], "caution": "The crystal's structure or ground state is in some doubt; see the notes after the results.", "structure": {"cell": {"a": 4.095, "c": 10.368}, "sites": [["Ca", "2a", 0, 0, 0], ["Co", "2c", 0, 0.5, 0.25], ["Rh", "2d", 0, 0.5, 0.75], ["As", "4e", 0, 0, 0.371]], "relaxed_in": "r²SCAN", "starting_structure": "a calculated one from the Alexandria database"}, "values": {"mean_charges_e": {"Ca": 1.42, "Co": 0.17, "Rh": -0.51, "As": -0.54}, "mean_basin_volumes_Å3": {"Ca": 13.5, "Co": 13.3, "Rh": 18.8, "As": 20.7}}, "ground_state": {"method": "r²SCAN", "program": "our DFT code", "energy_above_hull_meV_per_atom": 37, "magnetic_order": "antiferromagnetic"}, "notes_on_the_results": {"notes": ["The remaining notes are on the crystal's structure and ground state.", "Against the structure on which the magnetic orders were first compared, the lowest one's relaxation strains the crystal by up to 1.6%."]}, "run_times": {"this_property": ["Our DFT code, r²SCAN single point with Bader charges (10 atoms, 576 k-points, spin-polarised): 75 s on 16 vCPUs (AMD EPYC)."]}}